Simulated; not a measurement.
{"formula": "Cu(HSeO3)2", "space_group": "P2_1/c", "property": "magnetic ground state among collinear orders", "method": {"name": "r²SCAN+U (U = 3 eV on Cu)", "program": "dft", "known_error": "It can choose the wrong order, or give one to a crystal that really has none, and on three antiferromagnets of divalent Cu in our tests, r²SCAN with a U made the strongest coupling 1.3 to 1.9 times the measured one. Its competing phases and elements may have used one too. Put on one zero, their energies agreed within 0.13 meV per atom in nine of ten, but about one magnetic run in fifty ended in another state."}, "notes": ["The moments are spins alone, and a site's is that within a sphere whose radius is about 0.4 of its atom's shortest bond.", "A label such as O1 counts that element's sites, in the structure's order.", "In our tests on ten oxides and oxychlorides of divalent Cu, the gap in r²SCAN with a U missed measured ones by 0.4 eV on average, and was from 1.0 too narrow to 0.4 too wide."], "caution": "Some of these results are doubtful; see the notes after them.", "values": {"magnetic_order": "antiferromagnetic", "kind_of_order_is_decided_in_this_method": true, "net_moment_μB_per_formula_unit": 0.0, "site_moments_μB": {"Cu": [0.72, -0.72], "O1": [0.04, -0.04], "O3": [0.05, -0.05]}, "list_of_orders": [{"order": "the ground state's order (spins opposed in none of the Cu–Cu pairs at 5.61 Å and all at 5.76 Å)", "energy_meV_per_magnetic_atom": -9.4}, {"order": "spins opposed in all of the Cu–Cu pairs at 5.61 Å and all at 5.76 Å", "energy_meV_per_magnetic_atom": -9.2}, {"order": "spins opposed in half of the Cu–Cu pairs at 5.61 Å, half at 5.76 Å and none at 6.45 Å", "energy_meV_per_magnetic_atom": -4.7}, {"order": "spins opposed in half of the Cu–Cu pairs at 5.61 Å, half at 5.76 Å and all at 6.45 Å", "energy_meV_per_magnetic_atom": -4.6}, {"order": "parallel spins", "energy_meV_per_magnetic_atom": 0}]}, "structure": {"cell": {"a": 5.816, "b": 7.346, "c": 8.495, "beta": 130.63}, "sites": [["Cu", "2a", 0, 0, 0], ["H", "4e", 0.0714, 0.0958, 0.6666], ["Se", "4e", 0.3621, 0.6668, 0.2852], ["O", "4e", 0.0813, 0.7368, 0.037], ["O", "4e", 0.1652, 0.0167, 0.7909], ["O", "4e", 0.4207, 0.0499, 0.2448]], "relaxed_in": "r²SCAN+U (U = 3 eV on Cu)", "starting_structure": "a calculated one from the Materials Project"}, "ground_state": {"method": "r²SCAN+U", "program": "dft", "energy_above_hull_meV_per_atom": 0}, "notes_on_the_results": {"notes": ["By their coarse meshes of k-points, the list's energies can be several meV off.", "Spins are parallel out to 5.62 Å, and opposed in all of the Cu–Cu pairs at 5.76 Å and in all at 5.82 Å. The spins form alternating (100) layers, 4.4 Å apart.", "This is the lowest state found from 11 collinear starts. The list's distances and energies, per Cu, are from rougher runs with fewer k-points, on the structure relaxed from parallel spins. With the two compared states relaxed and with the full k-points, this state lies 9.5 meV per Cu below parallel spins. The list leaves out further states, from +0.4 up.", "The electrons with a U may settle in several states, and this is the lowest that a search found in this cell."]}}